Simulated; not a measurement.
{"formula": "Ba2Ag3In", "space_group": "Cm", "property": "plasma frequency and Fermi velocity", "method": {"name": "r²SCAN", "program": "The DFT code and BoltzTraP2 26.3.1", "known_error": "In our tests on 28 metals, its plasma frequencies missed the measured ones by 13% in the median and were mostly too high, most of all in the magnets Fe and FeSn, at 1.7 and 2.6 times the measured."}, "notes": ["BoltzTraP2 interpolated the bands from 913 irreducible k-points. The sums over the Fermi surface are at 300 K, without spin–orbit coupling. The plasma frequency is Drude's, unscreened. All electrons are taken to have one mean free path λ, which isn't calculated. Correlations that make electrons heavier are left out."], "values": {"plasma_frequency_eV": 2.28, "rms_fermi_velocity_1e5_m_per_s": 3.6, "resistivity_times_mean_free_path_1e-16_ohm_m2": 38.5, "lowest_plasma_frequency_eV": 1.77, "highest_plasma_frequency_eV": 2.78, "resistivity_times_mean_free_path_along_best_axis_1e-16_ohm_m2": 31.9, "resistivity_times_mean_free_path_along_worst_axis_1e-16_ohm_m2": 51.1}, "structure": {"cell": {"a": 11.461, "b": 5.07, "c": 8.25, "beta": 132.95}, "sites": [["Ba", "2a", 0, 0, 0], ["Ba", "2a", 0.1049, 0, 0.6018], ["Ag", "2a", 0.388, 0, 0.1962], ["Ag", "2a", 0.3904, 0, 0.5775], ["Ag", "2a", 0.7109, 0, 0.0289], ["In", "2a", 0.723, 0, 0.4015]], "relaxed_in": "r²SCAN", "starting_structure": "a calculated one from the Alexandria database"}, "ground_state": {"method": "r²SCAN", "program": "dft", "energy_above_hull_meV_per_atom": 52, "magnetic_order": "none"}, "notes_on_the_results": {"notes": ["The plasma frequency is 2.78 eV along b, 2.19 at 9° from the normal to the bc plane and 1.77 at 9° from c, with a root mean square of 2.28. On their own k-mesh, these sums have 0.45 states per eV and atom at the Fermi level.", "The resistivity times λ is 31.9 × 10⁻¹⁶ Ω m² along b, 36.9 at 11° from the normal to the bc plane and 51.1 at 11° from c, with a harmonic mean of 38.5."]}, "run_times": {"this_property": ["r²SCAN single point with band energies, 5 runs (6 atoms, 256 k-points): from 12 s (bands at 140 k-points) to 29 s (bands at 913 k-points) on 16 vCPUs (AMD EPYC), summing to 83 s.", "BoltzTraP2, band interpolation and Boltzmann transport, 3 runs (6 atoms, 4 bands): from 4 s (140 irreducible k-points) to 6 s (913 irreducible k-points) on 4 vCPUs (AMD EPYC), summing to 14 s.", "Together these used 23 vCPU-minutes."]}}